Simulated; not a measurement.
{"formula": "Nb6C5", "space_group": "C2/m", "property": "dilute substitutional solute", "of": {"solute": "Co"}, "method": {"name": "r²SCAN supercell, relaxed in a fixed cell and corrected for its strain", "program": "dft", "known_error": "In pure non-magnetic metals, plain r²SCAN missed 22 measured heats of solution by 0.13 eV on average and up to 0.5, 32 changes of volume by 0.6 Å³ and up to 3.8, with transition metals' the worst, and 18 bindings with a vacancy by 0.07 eV and up to 0.2, and all three heats at saturation were 0.3 to 0.7 eV too high; no compound was checked."}, "notes": ["One atom of Co took the place of one of Nb or C in a supercell of 66 atoms that repeats every 9.5 Å, and the atoms were relaxed in the fixed cell. Each of five unlike sites was calculated.", "An element's sites are numbered in the order in which the structure lists them."], "values": {"replaces": "Nb", "site": ["Nb", "8j", 0.2405, 0.1766, 0.2465], "heat_of_solution_from_its_element_eV": 1.95, "chemical_potential_of_the_replaced_atom_for_that_heat_from_its_element_eV": -1.28, "heat_of_solution_at_saturation_eV": 1.95, "change_of_volume_Å3_per_solute_atom": -1.9, "solute_moment_μB": 1.7}, "structure": {"cell": {"a": 5.491, "b": 9.49, "c": 5.48, "beta": 109.68}, "sites": [["Nb", "4i", 0.2356, 0, 0.7645], ["Nb", "8j", 0.2405, 0.1766, 0.2465], ["C", "2a", 0, 0, 0], ["C", "4g", 0, 0.3331, 0], ["C", "4h", 0, 0.1647, 0.5]], "relaxed_in": "r²SCAN", "starting_structure": "a measured one from the Crystallography Open Database"}, "ground_state": {"method": "r²SCAN", "program": "dft", "energy_above_hull_meV_per_atom": 0, "magnetic_order": "none"}, "notes_on_the_results": {"notes": ["Its heat of solution on Nb2 is 1.95 eV, counted from ferromagnetic fcc Co (space group Fm-3m, lower in r²SCAN than its usual form). That is for the growth of the host that favours the solute most, with a chemical potential, counted from the element at 0 K, of −1.28 eV for Nb, in equilibrium with elemental C. The heat would be 2.12 eV on C1, 2.22 eV on Nb1, 2.35 eV on C2 and 2.52 eV on C3, in the growth that favours each. So those differences needn't be site preferences. The Co prefers the site of Nb2 to that of C1 by 1.36 eV where the host is grown poorest in Nb, and the site of C1 to that of Nb2 by 0.82 eV where it is poorest in C. None of the compounds of Co that were calculated would form first in that growth, so the heat at saturation is the same. The higher the heat at saturation, the less dissolves. r²SCAN puts the magnetic metal Co too low in energy beside many of its compounds, so a heat that is counted from it may be some tenths of an eV too high, above all where the solute loses its moment.", "With the Co on Nb2, relaxing moves the nearest atoms: 5 C by 0.01 Å inwards on average. The Co ends 0.10 Å off the site, and as nearest neighbours has 5 C at 2.07 to 2.25 Å. By the cell's stress and the host's bulk modulus, each atom of Co would shrink the crystal by 1.9 Å³, or 15% of a mean atom's volume. The Co has a moment of 1.68 μB. A real solute's may fluctuate or be screened, which this calculation can't show, and its size and heat depend on it. The cell has a net moment of 1.98 μB, along the solute's.", "On C1 the Co would change the volume by +6.9 Å³, has next to no moment, and has 6 Nb at 2.27 to 2.36 Å. On Nb1 it would change the volume by −2.4 Å³, has a moment of 1.62 μB, and has 5 C at 2.02 to 2.42 Å. On C2 it would change the volume by +7.5 Å³, has next to no moment, and has 6 Nb at 2.29 to 2.37 Å. On C3 it would change the volume by +7.0 Å³, has next to no moment, and has 6 Nb at 2.33 Å.", "No site between the atoms was calculated. Each cell was relaxed again after the Co had been pushed 0.3 Å off its place, so that no symmetry could hold it. That gained no more than 0.02 eV. A lower form may still have been missed. Zero-point motion and the entropy of vibrations are left out."]}, "run_times": {"this_property": ["Choice of a supercell: 2 s on 16 vCPUs (AMD EPYC).", "r²SCAN single point, 13 runs: from 12 s (11 atoms, 1,080 k-points) to 7.6 min (66 atoms, 180 k-points, spin-polarised) on 16 vCPUs (AMD EPYC), summing to 28 min.", "r²SCAN relaxation in a fixed cell, 23 runs (66 atoms, 3×3×3 k-mesh): from 21 s (4 steps) to 4.8 min (spin-polarised, 9 steps) on 16 vCPUs (AMD EPYC), summing to 35 min.", "Together these used 17 vCPU-hours.", "Its runs, timed or not, include those on the perfect crystal, but not any shared ones behind its elements' energies and its competing phases."]}}